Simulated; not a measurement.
{"formula": "GeSe", "space_group": "Pnma", "property": "self-trapping of a carrier as a small polaron", "of": {"carrier": "hole"}, "method": {"name": "r²SCAN+rVV10 supercell at one k-point, searched from several distortions in PBEsol, with the carrier's self-interaction avoided by taking its energy from an orbital of the distorted, neutral cell and its forces from a run with a twentieth of it", "program": "VASP 6.6.1, with our DFT code for the permittivities", "known_error": "In 34 cases in oxides and halides, of which only three were free holes, it agreed with measurement on whether a carrier traps itself."}, "notes": ["A starting distortion around a single atom was calculated for Se and Ge.", "The remaining notes are on the crystal's structure and ground state.", "A real form can lie above another if it is made at high pressure or temperature. DFT can also misrank two forms, as r²SCAN puts rutile above anatase, and hcp Co above bcc."], "caution": "The crystal's structure or ground state is in some doubt; see the notes after the results.", "structure": {"cell": {"a": 10.957, "b": 3.798, "c": 4.547}, "sites": [["Ge", "4c", 0.1242, 0.25, 0.1164], ["Se", "4c", 0.3518, 0.25, 0.9896]], "relaxed_in": "r²SCAN+rVV10", "starting_structure": "a measured one from the Crystallography Open Database"}, "values": {"trapping_energy_eV": 0.0}, "ground_state": {"method": "r²SCAN+rVV10", "program": "our DFT code", "energy_above_hull_meV_per_atom": 29, "magnetic_order": "none"}, "notes_on_the_results": {"notes": ["The supercell has 48 atoms, and its images lie 9.9 Å apart. In that cell, at one mean-value k-point, away from Γ, VASP relaxed four starting distortions with PBEsol, in which none bound the hole, and then the likeliest of them with r²SCAN+rVV10. In r²SCAN+rVV10, at that k-point, the undistorted cell's highest filled orbital is 67% on Se and 33% on Ge, counting only what lies within spheres about the atoms.", "No self-trapped hole was found. From the likeliest starting structure it spread too far to count as localised in both functionals, even when the forces that it exerts on the atoms were artificially increased. So the trapping energy is given as 0. A large polaron, wider than the cell, isn't ruled out.", "The remaining notes are on the crystal's structure and ground state.", "The crystal lies 29 meV per atom above another structure of this formula, one from Alexandria in space group R-3m.", "At its size, the gap in r²SCAN+rVV10 is typically 20 to 40% too narrow, by our tests, and can be under half the real one."]}, "run_times": {"this_property": ["Our DFT code, r²SCAN single point, 2 runs (8 atoms): 8 s (60 k-points) and 13 s (210 k-points) on 4 vCPUs (AMD EPYC).", "Our DFT code, r²SCAN single point with band energies, 2 runs (8 atoms, 60 k-points): 9 s (bands at 11 k-points) and 14 s (bands at 84 k-points) on 4 vCPUs (AMD EPYC).", "Our DFT code, r²SCAN DFPT Γ-point phonons, permittivity and Born charges with their ground state (8 atoms, 120 k-points, 576-point k-mesh for the density and further k-points of its own for the field's response): 93 s on 16 vCPUs (AMD EPYC)."]}}